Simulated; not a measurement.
{"formula": "La2MgZnSe5", "space_group": "Cmc2_1", "property": "refractive index and optical absorption", "method": {"name": "r²SCAN by independent particles, moved to HSE06's gap, without excitons, local fields, phonons or spin–orbit coupling", "program": "dft", "known_error": "In our tests on 54 crystals with direct gaps over 1.2 eV, it missed the refractive index measured below the gap by 3% on average, while Abbe numbers were about a quarter too high, and absorption near the edge was often only half the measured."}, "notes": ["r²SCAN misplaces the f levels of La, so the transitions from or to them are unreliable.", "The onsets share the error of HSE06's gap. In our tests on 150 semiconductors to which it gave 1 to 4 eV, HSE06 missed the measured gap by 0.3 eV on average, and was up to about 1 eV too narrow in ionic ones.", "Coordinates of k are in the reciprocal axes of the conventional cell.", "The remaining notes are on the crystal's structure and ground state.", "The gap in r²SCAN is typically 20 to 30% too narrow, by our tests."], "caution": "Some of these results are doubtful; see the notes after them.", "structure": {"cell": {"a": 4.119, "b": 17.619, "c": 12.137}, "sites": [["La", "4a", 0, 0.1149, 0], ["La", "4a", 0, 0.1319, 0.3837], ["Mg", "4a", 0, 0.2036, 0.6749], ["Zn", "4a", 0, 0.4423, 0.2339], ["Se", "4a", 0, 0.0483, 0.63], ["Se", "4a", 0, 0.2882, 0.0246], ["Se", "4a", 0, 0.3115, 0.33], ["Se", "4a", 0, 0.3544, 0.6871], ["Se", "4a", 0, 0.4969, 0.9118]], "relaxed_in": "r²SCAN", "starting_structure": "a calculated one from the Alexandria database"}, "values": {"refractive_index_at_long_wavelengths": 2.72, "electronic_permittivity": 7.42, "refractive_index_at_589_nm": 3.02, "refractive_index_at_589_nm_by_polarisation": {"along a": 3.03, "along b": 2.99, "along c": 3.04}, "birefringence_at_long_wavelengths": 0.014, "birefringence_at_589_nm": 0.043, "abbe_number": null, "onset_of_direct_absorption_at_1_per_μm_eV": 2.13, "onset_above_band_gap_eV": 0.41, "onset_of_direct_absorption_at_10_per_μm_eV": 3.09, "direct_absorption_at_589_nm_per_μm": 0.85, "efficiency_of_an_ideal_solar_cell_0.5_μm_thick_by_direct_absorption_percent": 16.2}, "ground_state": {"method": "r²SCAN", "program": "dft", "energy_above_hull_meV_per_atom": 17, "magnetic_order": "none"}, "notes_on_the_results": {"notes": ["Every transition is moved up by 0.34 eV, which makes the least direct gap 1.95 eV, as in HSE06. The band gap in HSE06 is 1.72 eV, and without phonons nothing is absorbed between the two.", "The transition across r²SCAN's least direct gap, at a point near k = (0, 0.5, 0), is weak: its Kane energy 2|p|²/m is 0.02 eV, as a mean over polarisations (0.00 along a, 0.00 along b and 0.05 along c). The first transition at that point whose mean Kane energy is 1 eV or more lies 1.50 eV higher.", "Some polarisation reaches 1 per μm at 2.01 eV, and at 2.26 eV all of them do, a spread of 0.25 eV. By axis, it is first reached at 2.16 eV along a, 2.26 eV along b and 2.01 eV along c.", "Up to 9 eV, the mean ε₂, smoothed by 0.1 eV, has a peak of 12 at 5.7 eV.", "Light of 589 nm lies above the direct gap, so the index there is the real part of a complex one, which we haven't tested and which can change fast with the wavelength. The mean index rises by 0.1795 from 656 to 486 nm, for an Abbe number of 11.3, which doesn't count, since the crystal absorbs at or near those wavelengths.", "Sunlight (AM1.5G) offers 21.9 mA/cm² above the band gap of 1.72 eV, of which a film 500 nm thick on a mirror, with no reflection at its front, absorbs 12.5 by direct transitions. With only the radiative loss of a perfect absorber with that gap, a film's efficiency would be 16.2%.", "Spin–orbit coupling, which is left out, narrows the band gap by 0.08 eV, and may move the onsets by as much."]}, "run_times": {"this_property": ["HSE06 single point with band energies (18 atoms, 60 k-points, bands at 3 k-points): 77 s on 32 vCPUs (AMD EPYC).", "r²SCAN single point with independent-particle optics, 2 runs (18 atoms, 40 k-points): 78 s (1 k-point for the optics, 80 empty bands) and 26 min (129 empty bands, k·p interpolation between the k-points) on 4 vCPUs (AMD EPYC).", "Together these used 2.5 vCPU-hours."]}}